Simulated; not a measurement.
{"formula": "Mo3Ga8", "space_group": "C2/m", "property": "band gap", "method": {"name": "HSE06, without phonons or spin–orbit coupling", "program": "dft", "known_error": "In our tests HSE06 closed several narrow gaps, of up to 0.3 eV, and an optical one of 0.75 eV. A zero can also be false where the real crystal has a lower symmetry."}, "values": {"band_gap_eV": 0.0}, "structure": {"cell": {"a": 9.225, "b": 3.623, "c": 10.027, "beta": 99.28}, "sites": [["Mo", "2a", 0, 0, 0], ["Mo", "4i", 0.0948, 0, 0.6601], ["Ga", "4i", 0.1855, 0, 0.2797], ["Ga", "4i", 0.2723, 0, 0.911], ["Ga", "4i", 0.3683, 0, 0.5415], ["Ga", "4i", 0.4619, 0, 0.1782]], "relaxed_in": "r²SCAN", "starting_structure": "a calculated one from the Alexandria database"}, "ground_state": {"method": "r²SCAN", "program": "dft", "energy_above_hull_meV_per_atom": 31, "band_gap_eV": 0.0, "magnetic_order": "none"}, "notes_on_the_results": {"notes": ["The valence and conduction bands overlap, by at least 0.11 eV."]}, "run_times": {"this_property": ["HSE06 single point with band energies (11 atoms, 108 k-points, bands at 9 k-points): 34 s on 16 vCPUs (AMD EPYC)."]}}